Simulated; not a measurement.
{"formula": "Tl3Tb2ErSe6", "space_group": "C2/m", "property": "relaxed structure and formation energy", "method": {"name": "r²SCAN+rVV10", "program": "our DFT code"}, "notes": ["A learned potential took the relaxation's first steps, and DFT finished it. No distortion of lower symmetry was looked for, except any that an order of spins or orbitals brings, so the crystal may be unstable against one.", "The values with spin–orbit coupling rest on a further run, with no atom moved. All the others leave it out. In our tests on six compounds, our DFT code and VASP differed by 0.01 eV per atom on average in the coupling's effect on the formation energy.", "The hull is built from a list of measured and predicted phases of these elements, in the same method. Most of those were relaxed by a learned potential and then loosely by DFT, which in a few left the potential's cell as it was.", "A label such as Tl1 counts that element's sites, in the structure's order.", "Our list of phases has no other structure of this formula, so none was compared.", "Tb and Er are calculated as trivalent, with their 4f electrons held in the core, so those moments and levels are left out. Their PAW files are pslibrary's, regenerated with an added f projector that was set by agreement with VASP.", "Holding 4f in the core leaves false steps in formation energy from one lanthanide to the next. The energy above the hull mostly cancels these steps. A frozen 4f shell overstates the lanthanides' contraction. In our r²SCAN tests against measured cells, insulators' volumes were typically 2% too large with Pr or Nd and 1 to 2% too small with Dy to Tm, against 0.5% too large with Y, La or Lu.", "The gap in r²SCAN+rVV10 is typically 20 to 30% too narrow, by our tests.", "Its values with spin–orbit coupling are our DFT code's without it, plus the changes that VASP finds in r²SCAN, since our DFT code can't add it with our PAW files that hold 4f electrons in the core."], "values": {"formation_energy_eV_per_atom": -1.606, "energy_above_hull_meV_per_atom": 0, "band_gap_eV": 1.42, "gap_is_direct": false, "least_direct_gap_eV": 1.92, "density_g_per_cm3": 7.66, "volume_Å3_per_atom": 28.4, "magnetic_order_without_4f_moments": "none", "formation_energy_with_spin_orbit_eV_per_atom": -1.572, "band_gap_with_spin_orbit_eV": 1.34, "least_direct_gap_with_spin_orbit_eV": 1.69, "dimensions_of_bonding": 3, "is_polar": false, "nearest_neighbours_Å": {"Er–Se": 2.84, "Tb–Se": 2.87, "Tl–Se": 3.28}, "neighbours": {"Tl1": "6 Se (4 at 3.28 and 2 at 3.30 Å) [TlSe₆ octahedron, angles 77 to 103°]", "Tl2": "6 Se (4 at 3.28 and 2 at 3.30 Å) [TlSe₆ octahedron, angles 77 to 103°]", "Tb": "6 Se at 2.87 Å [TbSe₆ octahedron]", "Er": "6 Se at 2.84 Å [ErSe₆ octahedron]", "Se1": "1 Er at 2.84 Å, 2 Tb at 2.87 Å and 3 Tl (2 at 3.28 and 1 at 3.30 Å)", "Se2": "1 Er at 2.84 Å, 2 Tb at 2.87 Å and 3 Tl (2 at 3.28 and 1 at 3.30 Å)"}, "lowest_mixture_of_other_formulas": [{"formula": "TlTbSe2", "space_group": "R-3m", "share_of_atoms": 0.667, "formation_energy_eV_per_atom": -1.609, "structure_is_from": "the Materials Project"}, {"formula": "TlErSe2", "space_group": "R-3m", "share_of_atoms": 0.333, "formation_energy_eV_per_atom": -1.601, "structure_is_from": "the Materials Project"}], "energy_above_that_mixture_meV_per_atom": 0}, "structure": {"cell": {"a": 7.152, "b": 12.388, "c": 8.055, "beta": 107.22}, "sites": [["Tl", "2a", 0, 0, 0], ["Tl", "4g", 0, 0.3325, 0], ["Tb", "4h", 0, 0.1666, 0.5], ["Er", "2d", 0, 0.5, 0.5], ["Se", "4i", 0.239, 0, 0.7064], ["Se", "8j", 0.2335, 0.3351, 0.7055]], "relaxed_in": "r²SCAN+rVV10", "before_relaxation": {"source": "a calculated one from the Alexandria database", "space_group": "C2/m", "cell": {"a": 7.253, "b": 12.561, "c": 8.142, "beta": 107.29}, "sites": [["Tl", "2a", 0, 0, 0], ["Tl", "4g", 0, 0.3324, 0], ["Tb", "4h", 0, 0.1666, 0.5], ["Er", "2d", 0, 0.5, 0.5], ["Se", "4i", 0.2381, 0, 0.7047], ["Se", "8j", 0.233, 0.3349, 0.7038]]}}, "notes_on_the_results": {"notes": ["Through its 6 Se, each Tl shares edges with 6 Tl, 4 Tb and 2 Er, and corners with 4 Tb and 2 Er. Through its 6 Se, Tb shares edges with 6 Tl, 3 Tb and 3 Er, and corners with 6 Tl. Through its 6 Se, Er shares edges with 6 Tl and 6 Tb, and corners with 6 Tl.", "The formation energy is relative to hcp Tl, hcp Tb (taken without spin, though weak 5d moments would lower that metal by about 20 meV per atom in r²SCAN with 4f frozen), hcp Er (taken without spin, though weak 5d moments would lower that metal by about 20 meV per atom in r²SCAN with 4f frozen) and trigonal Se.", "No moments survive from a start with parallel spins.", "The band gap is indirect, from the zone-boundary point k = (0, 0, 0.5) to a point near k = (0.55, 0.34, −0.44). The least direct gap lies at the zone-boundary point k = (0, 0, 0.5). Here k is in the reciprocal axes of the conventional cell.", "In VASP's r²SCAN, the gap with spin–orbit coupling is 1.40 eV, against 1.48 eV without it."], "on_the_method": {"known_error": "On compounds with a large volume per atom in our tests, it missed measured formation enthalpies by 0.06 eV per atom and volumes by 1.7% on average. Its competing phases and elements may have used any of our builds. Put on one zero, their energies agreed within 0.13 meV per atom in nine of ten, but about one magnetic run in fifty ended in another state."}}, "run_times": {"relaxation_and_ground_state": ["The learned potential PET-OMat, first guess at the structure, which DFT may not use (12 atoms): 10 s on 4 vCPUs (AMD EPYC).", "Our DFT code, r²SCAN+rVV10 single point (12 atoms, 30 k-points, spin-polarised): 54 s on 4 vCPUs (Intel Xeon).", "Our DFT code, r²SCAN+rVV10 relaxation, 2 runs (12 atoms): 16 s (30 k-points, 5 steps) and 22 s (108 k-points, 3 steps) on 16 vCPUs (Intel Xeon).", "Our DFT code, r²SCAN+rVV10 single point with band energies, 3 runs (12 atoms, 30 k-points): from 12 s (bands at 55 k-points) to 16 s (bands at 44 k-points) on 16 vCPUs (Intel Xeon), summing to 41 s.", "Our DFT code, r²SCAN+rVV10 single point with band energies (12 atoms, 30 k-points, bands at 17 k-points): 27 s on 4 vCPUs (Intel Xeon)."]}}